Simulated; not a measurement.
{"formula": "LaNbO4", "space_group": "I4_1/a", "property": "point defect", "of": {"defect": "Cl on O's site"}, "method": {"name": "HSE06 supercell at one k-point, with the atoms held where r²SCAN left them after a search in PBEsol, and corrected for its size", "program": "VASP 6.6.1, with our DFT code for the band gap and the permittivities, and pydefect 0.10.1 for the correction", "known_error": "Twenty donors' levels were 0.13 eV from measured ones on average, but the eight deeper than 0.1 eV were 0.3 off and the worst 1.2."}, "notes": ["Charges from +1 to −3 were calculated, in a supercell of 60 atoms whose images lie 10.3 Å apart. There, at one mean-value k-point, away from Γ, VASP relaxed 15 defect structures with PBEsol, and then, with r²SCAN, the best at each charge that the defect held. A relaxation stops, often at its first step in the second functional, once it is predicted to gain under 4 meV more in the first or 8 meV in the second, and that gain is counted. One that runs out of steps may have up to 50 meV left. The size correction (after Kumagai and Oba) uses a static permittivity of 13.6 to 18.4 by axis.", "A charge more negative than −1 would be unusual for this defect, and isn't counted. Its last electrons may be trapped on the host's atoms beside it.", "Only the nearest neighbours are listed, so longer bonds may be left out.", "In such a compound of Nb, HSE06's gap may be too wide as well as too narrow, and the levels' depths err with it.", "The remaining notes are on the crystal's structure and ground state.", "In a wide-gap oxide of Ti, V, Nb, Ta, Mo or W, the gap in r²SCAN is typically 0 to 15% below the measured edge of absorption, by our tests."], "caution": "Some of these results are doubtful; see the notes after them.", "structure": {"origin_choice": 2, "cell": {"a": 5.406, "c": 11.625}, "sites": [["La", "4a", 0, 0.25, 0.125], ["Nb", "4b", 0, 0.25, 0.625], ["O", "16f", 0.1609, 0.0067, 0.7109]], "relaxed_in": "r²SCAN", "starting_structure": "a calculated one from the Materials Project"}, "values": {"host_band_gap_eV": 5.78, "stable_charges": [1, 0], "further_charges_may_be_stable": true, "transition_levels": [{"charges": "+1/0", "above_valence_band_eV": 4.03, "below_conduction_band_eV": 1.75}]}, "ground_state": {"method": "r²SCAN", "program": "our DFT code", "energy_above_hull_meV_per_atom": 0, "magnetic_order": "none"}, "notes_on_the_results": {"notes": ["VASP then ran HSE06 on five of the defect's structures and on the perfect cell, with the atoms held. Those are the states that were stable in r²SCAN or might become so, and the hybrid hasn't tested any other charge. The valence-band top is the perfect cell's highest level, moved by r²SCAN's step from its k-point to the true top, and the gap of 5.8 eV is HSE06's by our DFT code.", "The study in r²SCAN has these doubts. At a charge of −2, but for the move of the conduction-band bottom to HSE06's, electrons are bound hardly more deeply than in the perfect crystal, if at all, and may lie on the host. So that charge isn't counted. Whether a charge more negative than 0 is stable isn't known, since that turns on an energy that this method can't give. The hybrid ran only on its structures, so a level beside a charge of −2 isn't settled here either.", "At a charge of −1 it was run only without spin, between two states that have spin. So a lower state there may have been missed, and the level that skips it isn't settled.", "As the Fermi level rises through the gap, the defect's charge seems to go from +1 to 0, then −2, then −3. (+1/0) lies 4.03 eV above the valence-band top and 1.75 eV below the conduction-band bottom. (0/−2) isn't settled, and came out 4.68 eV above the valence-band top and 1.10 eV below the conduction-band bottom. It takes more than one electron at once, but there the charge −1 lies 0.01 eV higher, so near that a negative U isn't shown. (−2/−3) isn't settled, and came out 4.94 eV above the valence-band top and 0.83 eV below the conduction-band bottom.", "Counting from the valence-band top, the study from r²SCAN's energies, in the same gap, has (+1/0) at 4.10 eV; (0/−2) at 4.59 eV; (−2/−3) at 4.86 eV. Not all of that study's levels are settled.", "At a charge of +1, it has 2 Nb at 2.45 to 2.97 Å, 2 La at 2.80 Å and 3 O at 2.91 to 2.94 Å, where O had 2 Nb at 1.87 to 2.95 Å, 2 La at 2.51 Å and 3 O at 2.85 to 2.94 Å, and one Nb atom has moved 0.8 Å away from the defect's site. At a charge of 0, with one unpaired electron and 88% of the atoms' spin on one Nb, it has 2 Nb at 2.45 to 2.95 Å, 2 La at 2.80 Å and 3 O at 2.90 to 2.96 Å, where O had 2 Nb at 1.87 to 2.95 Å, 2 La at 2.51 Å and 3 O at 2.85 to 2.94 Å, and one Nb atom has moved 0.8 Å away from the defect's site. At a charge of −2, with one unpaired electron and 80% of the atoms' spin on two Nb, it has 2 Nb at 2.59 to 2.95 Å, 2 La at 2.83 to 2.92 Å and 8 O at 2.89 to 3.15 Å, where O had 2 Nb at 1.87 to 2.95 Å, 2 La at 2.51 Å and 8 O at 2.85 to 3.15 Å, and lies 0.4 Å off the site, and one Nb atom has moved 1.1 Å away from the defect's site. At a charge of −3, it has 2 Nb at 2.60 to 2.93 Å, 2 La at 2.82 to 2.93 Å and 8 O at 2.87 to 3.16 Å, where O had 2 Nb at 1.87 to 2.95 Å, 2 La at 2.51 Å and 8 O at 2.85 to 3.15 Å, and lies 0.4 Å off the site, and one Nb atom has moved 1.1 Å away from the defect's site."]}, "run_times": {"this_property": ["Our DFT code, r²SCAN single point (12 atoms, 75 k-points): 7 s on 4 vCPUs (AMD EPYC).", "Our DFT code, HSE06 single point with band energies (12 atoms, 32 k-points, bands at 4 k-points): 38 s on 16 vCPUs (AMD EPYC).", "Our DFT code, r²SCAN single point with band energies (12 atoms, 128 k-points, bands at 4 k-points): 9 s on 4 vCPUs (AMD EPYC).", "Our DFT code, r²SCAN DFPT Γ-point phonons, permittivity and Born charges with their ground state (12 atoms, 75 k-points, further k-points of its own for the field's response): 29 s on 16 vCPUs (AMD EPYC).", "pydefect, finite-size charge corrections, 20 runs: 2 to 4 s each on 4 vCPUs (AMD EPYC), summing to 56 s.", "Its runs, timed or not, include those on the perfect crystal, and the semilocal search for the defect's structures."]}}